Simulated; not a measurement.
{"formula": "Hf5TiFe6", "space_group": "Immm", "property": "relaxed structure and formation energy", "method": {"name": "r²SCAN", "program": "our DFT code", "known_error": "On magnetic metals in our tests, it missed measured formation enthalpies by 0.08 eV per atom and volumes by 2% on average. Its competing phases and elements may have used any of our builds. Put on one zero, their energies agreed within 0.13 meV per atom in nine of ten, but about one magnetic run in fifty ended in another state."}, "notes": ["A learned potential took the relaxation's first steps, and DFT finished it. No distortion of lower symmetry was looked for, except any that an order of spins or orbitals brings, so the crystal may be unstable against one.", "The values with spin–orbit coupling rest on a further run, with no atom moved and the spins started along c. All the others leave it out. In our tests on six compounds, our DFT code and VASP differed by 0.01 eV per atom on average in the coupling's effect on the formation energy.", "The hull is built from a list of measured and predicted phases of these elements, in the same method. Most of those were relaxed by a learned potential and then loosely by DFT, which in a few left the potential's cell as it was.", "In our tests the cohesive energies of 22 transition metals missed by 0.4 eV per atom on average, and a compound carries its elements' errors in proportion.", "The states at the Fermi level are averaged over about 0.1 eV.", "A label such as Hf1 counts that element's sites, in the structure's order.", "The formation energy is relative to hcp Hf, ω-Ti (lower in r²SCAN than its usual form) and ferromagnetic bcc Fe.", "Our list of phases has no other structure of this formula, so none was compared.", "r²SCAN puts the magnetic metals Cr, Fe and Co too low in energy beside many of their compounds, so one that has been made can seem unstable, most of all where that element is among its competing phases. In our tests, the formation energies of CoSb, Co₂P, Zr₂Co, HfCo₂, FeGe, FeSi and Cr₃Si lay about 0.1 to 0.2 eV per atom above measured ones, but those of Pt's alloys with Cr or Fe (CrPt₃, FePt, FePt₃ and Fe₃Pt) lay about as far below."], "caution": "Some of these results are doubtful; see the notes after them.", "structure": {"cell": {"a": 4.4, "b": 6.177, "c": 13.203}, "sites": [["Hf", "2a", 0, 0, 0], ["Hf", "4i", 0, 0, 0.336], ["Hf", "4j", 0.5, 0, 0.1673], ["Ti", "2d", 0.5, 0, 0.5], ["Fe", "4h", 0, 0.2447, 0.5], ["Fe", "8l", 0, 0.2531, 0.1641]], "relaxed_in": "r²SCAN", "before_relaxation": {"source": "a calculated one from the Alexandria database", "space_group": "Immm", "cell": {"a": 4.396, "b": 6.211, "c": 13.19}, "sites": [["Hf", "2a", 0, 0, 0], ["Hf", "4i", 0, 0, 0.3364], ["Hf", "4j", 0.5, 0, 0.1673], ["Ti", "2d", 0.5, 0, 0.5], ["Fe", "4h", 0, 0.2447, 0.5], ["Fe", "8l", 0, 0.2531, 0.1641]]}}, "values": {"formation_energy_eV_per_atom": -0.125, "energy_above_hull_meV_per_atom": 73, "cohesive_energy_eV_per_atom": 5.5, "band_gap_eV": 0.0, "states_at_fermi_level_per_eV_per_atom": 0.36, "unenhanced_sommerfeld_coefficient_mJ_per_K2_per_mol_of_atoms": 0.85, "density_g_per_cm3": 11.81, "volume_Å3_per_atom": 14.95, "magnetic_order": "antiferromagnetic", "kind_of_order_is_decided_in_this_method": true, "net_moment_μB_per_formula_unit": 0.0, "formation_energy_with_spin_orbit_eV_per_atom": -0.137, "band_gap_with_spin_orbit_eV": 0.0, "states_at_fermi_level_with_spin_orbit_per_eV_per_atom": 0.36, "dimensions_of_bonding": 3, "is_polar": false, "nearest_neighbours_Å": {"Hf–Fe": 2.64, "Ti–Fe": 2.65}, "neighbours": {"Hf1": "8 Fe (4 at 2.67 and 4 at 2.71 Å), 2 Ti at 3.09 Å and 4 Hf at 3.12 Å", "Hf2": "8 Fe (2 at 2.64, 4 at 2.68 and 2 at 2.76 Å), 2 Ti at 3.09 Å and 4 Hf (2 at 3.09 and 2 at 3.13 Å)", "Hf3": "8 Fe (6 at 2.70 and 2 at 2.71 Å) and 6 Hf (2 at 3.09, 2 at 3.12 and 2 at 3.13 Å)", "Ti": "8 Fe (4 at 2.65 and 4 at 2.67 Å) and 6 Hf at 3.09 Å", "Fe1": "6 Hf (2 at 2.64 and 4 at 2.71 Å), 2 Ti at 2.67 Å and 6 Fe (1 at 3.02, 4 at 3.09 and 1 at 3.15 Å)", "Fe2": "1 Ti at 2.65 Å, 7 Hf at 2.67 to 2.76 Å and 6 Fe at 3.05 to 3.16 Å"}, "lowest_mixture_of_other_formulas": [{"formula": "HfFe2", "space_group": "Fd-3m", "share_of_atoms": 0.625, "formation_energy_eV_per_atom": -0.256, "structure_is_from": "the Materials Project"}, {"formula": "Hf", "share_of_atoms": 0.208}, {"formula": "TiFe", "space_group": "Pm-3m", "share_of_atoms": 0.167, "formation_energy_eV_per_atom": -0.228, "structure_is_from": "the Materials Project"}], "energy_above_that_mixture_meV_per_atom": 73}, "notes_on_the_results": {"notes": ["The relaxed crystal is itself among the listed phases, one from Alexandria.", "DFT often gives a metal weak moments that the real one lacks, so this one's may not be real."]}, "run_times": {"relaxation_and_ground_state": ["The learned potential PET-OMat, first guess at the structure, which DFT may not use (12 atoms): 10 s on 4 vCPUs (Intel Xeon).", "Our DFT code, r²SCAN single point, 17 runs (12 atoms): from 20 s (200 k-points, light settings) to 2.4 min (200 k-points, spin-polarised, light settings) on 4 vCPUs (Intel Xeon), summing to 25 min.", "Our DFT code, r²SCAN single point, 24 runs (spin-polarised): from 13 s (12 atoms, 200 k-points, light settings) to 3.6 min (24 atoms, 240 k-points) on 16 vCPUs, summing to 25 min.", "Our DFT code, r²SCAN relaxation, 11 runs: from 13 s (12 atoms, 192 k-points, 4 steps) to 3.8 min (24 atoms, 240 k-points, spin-polarised, 4 steps) on 16 vCPUs, summing to 13 min.", "Our DFT code, r²SCAN single point (12 atoms, 160 k-points, spin-polarised, light settings): 2.2 min on 4 vCPUs (Intel Xeon).", "Our DFT code, r²SCAN single point with band energies (24 atoms, 240 k-points, bands at 120 k-points, spin-polarised): 2.3 min on 16 vCPUs (AMD EPYC).", "Our DFT code, r²SCAN single point with density of states (24 atoms, 64 k-points, 512-point k-mesh for the density of states, spin-polarised): 42 s on 16 vCPUs (AMD EPYC).", "Our DFT code, r²SCAN+SOC single point with density of states (24 atoms, 64 k-points, 512-point k-mesh for the density of states): 3.1 min on 16 vCPUs (AMD EPYC).", "Together these used 14 vCPU-hours."]}}